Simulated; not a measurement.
{"formula": "Sc2Ru6BC", "space_group": "Fm-3m", "property": "plasma frequency and Fermi velocity", "method": {"name": "r²SCAN", "program": "The DFT code and BoltzTraP2 26.3.1", "known_error": "In our tests on 28 metals, its plasma frequencies missed the measured ones by 13% in the median and were mostly too high, most of all in the magnets Fe and FeSn, at 1.7 and 2.6 times the measured."}, "notes": ["BoltzTraP2 interpolated the bands from 364 irreducible k-points. The sums over the Fermi surface are at 300 K, without spin–orbit coupling. The plasma frequency is Drude's, unscreened. All electrons are taken to have one mean free path λ, which isn't calculated. Correlations that make electrons heavier are left out."], "structure": {"cell": {"a": 8.157}, "sites": [["Sc", "8c", 0.25, 0.25, 0.25], ["Ru", "24e", 0.253, 0, 0], ["B", "4a", 0, 0, 0], ["C", "4b", 0.5, 0.5, 0.5]], "relaxed_in": "r²SCAN", "starting_structure": "a calculated one from the Alexandria database"}, "values": {"plasma_frequency_eV": 3.85, "rms_fermi_velocity_1e5_m_per_s": 2.86, "resistivity_times_mean_free_path_1e-16_ohm_m2": 11.6}, "ground_state": {"method": "r²SCAN", "program": "dft", "energy_above_hull_meV_per_atom": 80, "magnetic_order": "none"}, "notes_on_the_results": {"notes": ["On their own k-mesh, these sums have 0.94 states per eV and atom at the Fermi level."]}, "run_times": {"this_property": ["r²SCAN single point with band energies, 3 runs (10 atoms, 7×7×7 k-mesh): from 7 s (bands at 29 k-points) to 23 s (bands at 145 k-points) on 4 vCPUs (Intel Xeon), summing to 39 s.", "r²SCAN single point with band energies, 4 runs (10 atoms, 7×7×7 k-mesh): from 9 s to 18 s (both of those: bands at 320 k-points) on 16 vCPUs, summing to 55 s.", "BoltzTraP2, band interpolation and Boltzmann transport, 4 runs (10 atoms, 9 bands): from 8 s (29 irreducible k-points) to 14 s (364 irreducible k-points) on 4 vCPUs (AMD EPYC), summing to 41 s.", "Together these used 20 vCPU-minutes."]}}